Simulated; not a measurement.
{"formula": "CoTa2F12", "space_group": "P-1", "property": "electric field gradients and quadrupole couplings", "method": {"name": "r²SCAN+U+rVV10 (U = 2.3 eV on Co)", "program": "dft", "known_error": "In our tests on 74 crystals, none a known magnet or with a U, 83 quadrupole couplings lay typically 10% from the measured ones, but small ones can be far off, and in four salts with nearly degenerate d orbitals Fe's Mössbauer splittings were mostly 1.6 to 3 times too large."}, "notes": ["The gradients are for atoms at rest. Vzz is the tensor's principal value of largest size. A coupling is the size of eQVzz/h, for the isotope's tabulated quadrupole moment Q (Stone, IAEA, INDC(NDS)-0833, 2021). A site's number counts its element's sites in the structure's order.", "Spin–orbit coupling is left out, which can move the gradients at and beside Ta. In our tests it moved some heavy elements' by next to nothing, and Bi's in Bi₂Se₃ by over half.", "The gradients are those of the magnetic state, whose order, uneven filling of the orbitals or slight distortion can give a site a gradient or an asymmetry that the structure's symmetry forbids. Where it makes a site's atoms differ, the largest is given. An NQR line leaves out the hyperfine field of that order, which would split it.", "The remaining notes are on the crystal's structure and ground state.", "In our tests on five chlorides and bromides, the gap in r²SCAN with a U was up to 1.5 eV too narrow. We have tested no fluoride, whose gap may be several eV too narrow.", "r²SCAN+U+rVV10 can choose the wrong magnetic order, or give one to a crystal that really has none."], "caution": "The crystal's structure or ground state is in some doubt; see the notes after the results.", "values": {"sites": {"Co": {"Vzz_1e21_V_per_m2": 9.26, "asymmetry": 0.09, "Vzz_axis": "at 56° to its shortest bond (to F)", "isotope": "59Co", "quadrupole_coupling_size_MHz": 94.1, "highest_NQR_line_MHz": 20.1}, "Ta": {"Vzz_1e21_V_per_m2": 5.24, "asymmetry": 0.37, "isotope": "181Ta", "quadrupole_coupling_size_MHz": 402, "highest_NQR_line_MHz": 84.9}, "F1": {"Vzz_1e21_V_per_m2": 3.19, "asymmetry": 0.07}, "F2": {"Vzz_1e21_V_per_m2": 8.41, "asymmetry": 0.19}, "F3": {"Vzz_1e21_V_per_m2": 8.31, "asymmetry": 0.23}, "F4": {"Vzz_1e21_V_per_m2": 8.52, "asymmetry": 0.2}, "F5": {"Vzz_1e21_V_per_m2": 3.82, "asymmetry": 0.16}, "F6": {"Vzz_1e21_V_per_m2": 3.6, "asymmetry": 0.17}}}, "structure": {"cell": {"a": 4.928, "b": 5.356, "c": 8.701, "alpha": 74.64, "beta": 90.34, "gamma": 63.88}, "sites": [["Co", "1a", 0, 0, 0], ["Ta", "2i", 0.2627, 0.5161, 0.7289], ["F", "2i", 0.0299, 0.263, 0.4502], ["F", "2i", 0.0078, 0.7377, 0.8673], ["F", "2i", 0.0664, 0.2644, 0.8028], ["F", "2i", 0.4536, 0.7413, 0.0673], ["F", "2i", 0.4541, 0.7503, 0.7096], ["F", "2i", 0.463, 0.7359, 0.3708]], "relaxed_in": "r²SCAN+U+rVV10 (U = 2.3 eV on Co)", "starting_structure": "a guess, made by putting other elements into another crystal's structure, and relaxing or resizing it with learned potentials"}, "ground_state": {"method": "r²SCAN+U+rVV10", "program": "dft", "energy_above_hull_meV_per_atom": 0, "magnetic_order": "ferromagnetic", "kind_of_order_is_decided_in_this_method": false}, "notes_on_the_results": {"notes": ["By Löwdin's projections, Co's d orbitals hold 7.16 electrons, and dxy + dx²−y² − (dxz + dyz)/2 − dz² is +0.33, with z along the axis of Vzz. These counts move charge from anions to cations, so they compare only between sites with like neighbours, and to about 0.03 electron. A positive imbalance makes Vzz more positive, but uneven p orbitals, which aren't counted, often outweigh it.", "The remaining notes are on the crystal's structure and ground state.", "The magnetic order is undecided, since the lowest states are too close to rank with confidence.", "The electrons with a U may settle in several states, and this is the lowest that a search found in this cell."]}, "run_times": {"this_property": ["r²SCAN+U+rVV10 single point with electric field gradients (15 atoms, 224 k-points, spin-polarised): 38 s on 16 vCPUs (AMD EPYC).", "r²SCAN+U+rVV10 single point (15 atoms, 224 k-points, spin-polarised): 49 s on 16 vCPUs (AMD EPYC).", "Together these used 23 vCPU-minutes."]}}